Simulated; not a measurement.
{"formula": "La2CdGeO6", "space_group": "R-3", "property": "band gap", "method": {"name": "HSE06, without phonons or spin–orbit coupling, but for the values that name the coupling", "program": "dft", "known_error": "In our tests on crystals other than halides to which it gave 4 to 6 eV, HSE06 missed 14 measured band gaps by 0.4 eV on average, nearly always too narrow, and 28 edges of absorption by as much, either way."}, "notes": ["Coordinates of k are in the reciprocal axes of the conventional cell."], "values": {"band_gap_eV": 4.74, "gap_type": "indirect, but nearly direct", "valence_top_at": "zone-boundary point k = (0, 0.5, 1)", "conduction_bottom_at": "Γ", "least_direct_gap_eV": 4.76, "least_direct_gap_at": "Γ", "band_gap_with_spin_orbit_eV": 4.74}, "structure": {"cell": {"a": 5.781, "c": 13.502}, "sites": [["La", "6c", 0, 0, 0.2563], ["Cd", "3a", 0, 0, 0], ["Ge", "3b", 0, 0, 0.5], ["O", "18f", 0.04, 0.4304, 0.2476]], "relaxed_in": "r²SCAN", "starting_structure": "a calculated one from the Alexandria database"}, "ground_state": {"method": "r²SCAN", "program": "dft", "energy_above_hull_meV_per_atom": 52, "band_gap_eV": 3.76, "magnetic_order": "none"}, "notes_on_the_results": {"notes": ["Spin–orbit coupling doesn't change the gap in r²SCAN on this structure, and so is taken not to change HSE06's."]}, "run_times": {"this_property": ["HSE06 single point with band energies (10 atoms, 50 k-points, bands at 3 k-points): 14 s on 16 vCPUs (Intel Xeon).", "r²SCAN+SOC single point with band energies (10 atoms, 4×4×4 k-mesh, with a search for the band edges over many further k-points): 5 s on 16 vCPUs (Intel Xeon).", "Together these used 5.1 vCPU-minutes.", "Of these, the runs added for a study of the band edges with spin–orbit coupling (methods run: r²SCAN+SOC) used 80 vCPU-seconds.", "A calculation may also rest on runs that weren't added for it."]}}